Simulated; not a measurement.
{"formula": "ErYCu2O4", "space_group": "P-3m1", "property": "orbital make-up of the electronic states", "method": {"name": "r²SCAN, with Löwdin's projections of the states", "program": "our DFT code", "known_error": "In our tests on 61 crystals, our DFT code and VASP agreed within 0.05 eV on a centre and 1 point on a share nine times in ten, but another choice of orbitals often changes a share by 10 to 60% of itself, and typically moves a centre by 0.1 eV, or by 0.3 for an early metal's d and 0.7 for a metal's p."}, "notes": ["Our DFT code projects the states on free atoms' orbitals, made orthogonal by Löwdin's method, and our own script averages over energy, so counts and shares are approximate.", "A shell's centre is the mean energy of the middle 80% of its filled states, over all its element's atoms, and its marks are the means around their 10% and 90% points. Its count includes its share of the bonds, so a formally empty shell has one too.", "What a shell has below the lowest energy that is counted, as in the 2s bands of N, O and F, is left out, so its count can be short.", "Energies are from the valence-band top, and states are counted down to −12 eV. A shell may have gaps between its marks, so its centre is a mean and needn't be a level. Weight in a distant band can pull a mark far out, and the centre too.", "The shares of the highest filled and the lowest empty state are means over any states that are degenerate with them. Those within 0.3 eV can differ, since a flatter band nearby can outweigh that state.", "The d shells of Er and Y are wide enough to take in part of the neighbours' states, so their weight in the filled states can be too high.", "The remaining notes are on the crystal's structure and ground state.", "Er is calculated as trivalent, with its 4f electrons held in the core, so their moment and levels are left out. Its PAW file is pslibrary's, regenerated with an added f projector that was set by agreement with VASP.", "r²SCAN binds monovalent Cu in oxides too weakly against divalent Cu and the metal, by about 0.1 eV for each Cu atom in our test against measurement. So it makes Cu₂O unstable against CuO and Cu, though the real one is stable.", "r²SCAN puts Cu's and Ag's filled d levels too high, so such a compound's gap is typically 0.8 to 1.5 eV too narrow, and can close."], "caution": "Some of these results are doubtful; see the notes after them.", "values": {"filled_shells": {"Er 5d": {"electrons_per_atom": 1.2, "centre_eV": -3.93, "lower_mark_eV": -5.5, "upper_mark_eV": -1.0}, "Y 4d": {"electrons_per_atom": 1.2, "centre_eV": -3.86, "lower_mark_eV": -5.3, "upper_mark_eV": -0.9}, "Cu 3d": {"electrons_per_atom": 9.6, "centre_eV": -1.03, "lower_mark_eV": -3.3, "upper_mark_eV": -0.3}, "O 2p": {"electrons_per_atom": 5.0, "centre_eV": -3.72, "lower_mark_eV": -5.2, "upper_mark_eV": -1.6}}, "shares_within_0.3_eV_of_the_valence_band_top_percent": {"Cu 3d": 69, "O 2p": 19, "Er 5d": 1, "Y 4d": 1, "the rest": 11}, "shares_within_0.3_eV_of_the_conduction_band_bottom_percent": {"Y 4d": 19, "Er 5d": 18, "O 2p": 10, "Cu 3d": 8, "the rest": 46}, "shares_of_the_highest_filled_state_percent": {"Cu 3d": 70, "O 2p": 13, "Y 4d": 1, "Er 5d": 1, "the rest": 16}, "shares_of_the_lowest_empty_state_percent": {"Y 4d": 26, "Er 5d": 25, "O 2p": 9, "Cu 3d": 1, "the rest": 39}}, "structure": {"cell": {"a": 3.503, "c": 11.331}, "sites": [["Er", "1a", 0, 0, 0], ["Y", "1b", 0, 0, 0.5], ["Cu", "2d", "1/3", "2/3", 0.2486], ["O", "2d", "1/3", "2/3", 0.089], ["O", "2d", "1/3", "2/3", 0.4083]], "relaxed_in": "r²SCAN", "starting_structure": "a calculated one from the Open Quantum Materials Database"}, "ground_state": {"method": "r²SCAN", "program": "our DFT code", "energy_above_hull_meV_per_atom": 24, "magnetic_order_without_4f_moments": "none"}, "notes_on_the_results": {"notes": ["The rest of the states lies in shells that aren't named, such as most elements' outer s, or in no orbital, as between the atoms. At the conduction-band bottom it is so large that the named shells are a poor description. Most metals' empty p shells aren't projected on, so their neighbours' counts and shares take in part of that weight."]}, "run_times": {"this_property": ["Our DFT code, r²SCAN single point with density of states (8 atoms, 192 k-points, 1,620-point k-mesh for the density of states): 13 s on 16 vCPUs (Intel Xeon)."]}}